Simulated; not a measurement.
{"formula": "Hf2ZrNiPd3As4", "space_group": "Pm", "property": "band gap", "method": {"name": "HSE06, without phonons or spin–orbit coupling, but for the values that name the coupling", "program": "dft", "known_error": "In our tests HSE06 closed several narrow gaps, of up to 0.3 eV, and an optical one of 0.75 eV. A zero can also be false where the real crystal has a lower symmetry."}, "values": {"band_gap_eV": 0.0, "band_gap_with_spin_orbit_eV": 0.0}, "structure": {"cell": {"a": 6.552, "b": 3.877, "c": 7.56, "beta": 90.45}, "sites": [["Hf", "1a", 0, 0, 0], ["Hf", "1b", 0.4282, 0.5, 0.4839], ["Zr", "1a", 0.5012, 0, 0.8568], ["Ni", "1a", 0.1131, 0, 0.6257], ["Pd", "1a", 0.5866, 0, 0.2366], ["Pd", "1b", 0.3112, 0.5, 0.1133], ["Pd", "1b", 0.8245, 0.5, 0.7303], ["As", "1a", 0.1763, 0, 0.3184], ["As", "1a", 0.7228, 0, 0.5439], ["As", "1b", 0.2091, 0.5, 0.788], ["As", "1b", 0.726, 0.5, 0.0557]], "relaxed_in": "r²SCAN", "starting_structure": "a calculated one from the Open Quantum Materials Database"}, "ground_state": {"method": "r²SCAN", "program": "dft", "energy_above_hull_meV_per_atom": 22, "band_gap_eV": 0.0, "band_gap_with_spin_orbit_eV": 0.0, "magnetic_order": "none"}, "notes_on_the_results": {"notes": ["The valence and conduction bands overlap, by at least 0.38 eV.", "When HSE06 is made self-consistent with spin–orbit coupling, any gap is still under 0.05 eV."]}, "run_times": {"this_property": ["HSE06 single point with band energies (11 atoms, 72 k-points, bands at 14 k-points): 2.0 min on 16 vCPUs (Intel Xeon).", "HSE06+SOC single point with band energies (11 atoms, 72 k-points, bands at 2 k-points): 8.8 min on 32 vCPUs (Intel Xeon).", "Together these used 5.3 vCPU-hours."]}}